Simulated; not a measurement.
{"formula": "Ge5Te4Se", "space_group": "I4/mmm", "property": "pair of antisites", "of": {"defect": "Ge and Te on each other's sites", "charge": 0}, "method": {"name": "r²SCAN+rVV10 supercell, relaxed in a fixed cell", "program": "dft", "known_error": "It wasn't checked against measurement; in our tests larger cells changed it by up to 0.52 eV, and may change it by more where the two atoms aren't neighbours or leave their sites."}, "notes": ["Only the neutral defect was calculated, though in a crystal with a gap a charged one may cost less.", "An element's sites are numbered in the order in which the structure lists them.", "The values leave out spin–orbit coupling."], "caution": "The crystal's structure or ground state is in some doubt; see the notes after the results.", "structure": {"cell": {"a": 4.158, "c": 29.33}, "sites": [["Ge", "2a", 0, 0, 0], ["Ge", "4e", 0, 0, 0.2013], ["Ge", "4e", 0, 0, 0.4046], ["Te", "4e", 0, 0, 0.0994], ["Te", "4e", 0, 0, 0.3012], ["Se", "2b", 0, 0, 0.5]], "relaxed_in": "r²SCAN+rVV10", "starting_structure": "a calculated one from the Materials Project"}, "values": {"energy_to_exchange_two_nearby_atoms_eV": null}, "ground_state": {"method": "r²SCAN+rVV10", "program": "dft", "energy_above_hull_meV_per_atom": 70, "magnetic_order": "none"}, "notes_on_the_results": {"notes": ["Its energy isn't settled. The crystal itself has a lower form, into which the defect lets it relax. With both atoms back on their own sites, the supercell of 90 atoms relaxes to 18 meV per atom under the crystal, or 1.58 eV in all. There Ge has moved furthest, by 0.26 Å, and to within 0.1 Å the space group is Cm. In a supercell of 90 atoms that repeats every 12.5 Å, the calculation gave 1.13 eV for the exchange of Ge3–Te1 (2.94 Å). The swap is set against the supercell relaxed without it, which lies 1.58 eV under the undistorted crystal. A lone swap's energy in this crystal may be very different, so nothing here counts as a value. A learned potential (PET-OMat) finds the crystal itself ready to distort, as DFT does, so DFT started from the undistorted crystal. Other minima weren't looked for, and one may be lower.", "The remaining notes are on the crystal's structure and ground state.", "In r²SCAN+rVV10, a gap as narrow as this crystal's is often half the real one, or less."]}, "run_times": {"this_property": ["The learned potential PET-OMat, relaxations of a supercell with an antisite pair (90 atoms, 7 defect positions): 45 s on 16 vCPUs (AMD EPYC).", "r²SCAN+rVV10 relaxation in a fixed cell, 4 runs (90 atoms, 9 k-points): from 1.7 min (9 steps) to 4.7 min (12 steps) on 16 vCPUs (AMD EPYC), summing to 11 min.", "r²SCAN+rVV10 relaxation in a fixed cell, 4 runs (90 atoms, 9 k-points): from 6 s (5 steps) to 8 s (9 steps) on one H100 GPU, summing to 28 s.", "r²SCAN+rVV10 single point, 13 runs (90 atoms): from 84 s to 5.2 min (both of those: 9 k-points, spin-polarised) on 16 vCPUs (AMD EPYC), summing to 31 min.", "r²SCAN+rVV10 single point, 4 runs (90 atoms, 9 k-points, spin-polarised): 6 to 8 s each on one H100 GPU, summing to 26 s.", "r²SCAN+rVV10 single point (10 atoms, 81 k-points): 6 s on 4 vCPUs (Intel Xeon 6975P-C).", "Together these used 11 vCPU-hours and 54 s of an H100.", "Its runs, timed or not, include those on the perfect crystal."]}}